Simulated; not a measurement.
{"formula": "Ca5Al2Sb", "space_group": "I4/mcm", "property": "Bader charges", "method": {"name": "r²SCAN, with Bader's analysis of the density", "program": "our DFT code", "known_error": "In our tests on over 100 crystals, our DFT code's and VASP's mean charges of an element differed by 0.01 e in the median, and by about 0.3 e at most, in perchlorates, where our DFT code's match a calculation with all the electrons."}, "notes": ["A Bader charge is not an oxidation state: in a salt it's usually smaller, and in an alloy it also counts how the atoms share the space.", "Our own script averages the atoms' charges, and gives any maximum of the density on a bond between two like atoms of a non-metal or metalloid to those atoms.", "The values leave out spin–orbit coupling."], "caution": "Some of these results are doubtful; see the notes after them.", "structure": {"cell": {"a": 8.199, "c": 14.563}, "sites": [["Ca", "4c", 0, 0, 0], ["Ca", "16l", 0.1743, 0.6743, 0.1416], ["Al", "8h", 0.3871, 0.8871, 0], ["Sb", "4a", 0, 0, 0.25]], "relaxed_in": "r²SCAN", "starting_structure": "a calculated one from the Alexandria database"}, "values": {"mean_charges_e": null}, "ground_state": {"method": "r²SCAN", "program": "our DFT code", "energy_above_hull_meV_per_atom": 38, "magnetic_order": "ferromagnetic", "kind_of_order_is_decided_in_this_method": false}, "notes_on_the_results": {"notes": ["A run for this analysis departs from the ground state's: a moment differs by 0.56 μB. So one of the two isn't converged, or they are in different states. For that reason its figures, which follow, don't count as the crystal's values.", "Bader charges, in e, as each element's mean: Ca +1.28, Al −2.03 and Sb −2.36.", "The atoms' regions have mean volumes, in Å³, of: Ca 17.6, Al 47.6 and Sb 61.6.", "The remaining notes are on the crystal's structure and ground state.", "The magnetic order is undecided, since the lowest states are too close to rank with confidence. DFT often gives a metal weak moments that the real one lacks, so this one's may not be real."]}, "run_times": {"this_property": ["Our DFT code, r²SCAN single point with Bader charges (16 atoms, 200 k-points, spin-polarised): 53 s on 16 vCPUs (AMD EPYC)."]}}